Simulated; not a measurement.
{"formula": "Ca2CoRhO6", "space_group": "P-1", "property": "surface energy and work function", "of": {"face": "(0 1 0)", "termination": "half a plane of Co, with O at 0.75 Å beneath it as cut"}, "method": {"name": "r²SCAN on a slab", "program": "dft", "known_error": "In our r²SCAN tests on four faces of Fe and Ni, work functions were 0.25 to 1.0 eV too low, and Fe's mean surface energy matched measurement; other magnets' are untested."}, "notes": ["The slab was started in the crystal's magnetic order, and no other was tried at the face.", "The surface stress is rough: in our test on one face of a metal, it went from 0.8 to 1.9 N/m with the mesh and the thickness.", "The moments are sizes, for each element's outermost atoms, however deep those lie. Each is within a sphere whose radius is about 0.4 of its atom's shortest bond, so a change in that bond at the face changes the value by that alone.", "The cut leaves half of one plane on each side, and a face that ends in a whole plane can have very different values.", "The cut breaks 16.5 Ca–O (2.28 to 2.46 Å) and 12.3 Co–O (1.89 Å) bonds per nm², for the two new faces together.", "The slab's atoms weren't shaken in DFT, so any distortion that orders the orbitals at the face may have been missed. In our tests with a U on six faces whose ions have a choice of orbitals, shaking lowered two surface energies, by 12 and 23%.", "The slab is bare and stoichiometric. A learned potential (PET-OMat) chose its cut and starting positions, from which r²SCAN relaxed it, with its middle held. A reconstruction may have been missed, and no other thickness was tried.", "The remaining notes are on the crystal's structure and ground state.", "Without a U, r²SCAN can turn an insulating oxide or halide with moments into a metal.", "r²SCAN can give a metal moments that are too large, or that the real one lacks, and can choose the wrong order."], "caution": "Some of these results are doubtful; see the notes after them.", "values": {"surface_energy_J_per_m2": 1.2, "work_function_eV": 4.31, "tensile_surface_stress_averaged_over_directions_N_per_m": -1.2, "outer_atoms_move_out_from_slab_middle_A": {"Co": -0.49}, "moment_within_spheres_of_topmost_atoms_μB": {"Co": 2.48, "Rh": 0.74}, "their_moment_within_spheres_in_the_crystal_μB": {"Co": 0.47, "Rh": 0.62}}, "structure": {"cell": {"a": 5.244, "b": 5.387, "c": 5.281, "alpha": 120.89, "beta": 118.61, "gamma": 89.69}, "sites": [["Ca", "2i", 0.2574, 0.7618, 0.5134], ["Co", "1a", 0, 0, 0], ["Rh", "1e", 0.5, 0.5, 0], ["O", "2i", 0.1525, 0.6661, 0.9054], ["O", "2i", 0.3165, 0.2167, 0.0429], ["O", "2i", 0.2719, 0.1719, 0.488]], "relaxed_in": "r²SCAN", "starting_structure": "a calculated one from the Alexandria database", "slab": {"atoms": 60, "thickness_A": 13.1, "surface_cell": {"a": 5.37, "b": 9.05, "gamma": 90.5}}}, "ground_state": {"method": "r²SCAN", "program": "dft", "energy_above_hull_meV_per_atom": 89, "magnetic_order": "ferromagnetic"}, "notes_on_the_results": {"notes": ["In r²SCAN+U (U = 2.3 eV on Co) the crystal is a metal. Here it's relaxed and cut without the U, which our slabs keep only for closed shells, or for magnets with a clear gap. The slab's d or f electrons may still have settled in other orbitals than the crystal's, which isn't checked directly.", "Another cut of this face gives 1.42 J/m², as the mean of its two sides.", "The remaining notes are on the crystal's structure and ground state.", "The ground state leaves out spin–orbit coupling, which is strong on Rh, and can change or remove the moments, and with them the order and any gap."]}, "run_times": {"this_property": ["The learned potential PET-OMat, first guess at the structure, which DFT may not use (10 atoms): 10 s on 4 vCPUs (Intel Xeon).", "The learned potential PET-OMat, screening and relaxations of candidate slabs, 4 runs (at most 96 atoms): from 2.0 min (1 face) to 11 min (13 faces) on 16 vCPUs (AMD EPYC), summing to 18 min.", "r²SCAN relaxation in a fixed cell, 4 runs (spin-polarised, cell with vacuum): from 3.2 min (30 atoms, 49 k-points, 10 steps) to 12 min (60 atoms, 28 k-points, 7 steps) on 16 vCPUs, summing to 26 min.", "r²SCAN single point, 8 runs (spin-polarised): from 51 s (10 atoms, 2,200 k-points) to 4.6 min (60 atoms, 66 k-points, cell with vacuum) on 16 vCPUs, summing to 21 min.", "Together these used 17 vCPU-hours.", "These runs were for 4 cuts of its faces together."]}}